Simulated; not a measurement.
{"formula": "PtHBr", "space_group": "Ama2", "property": "band gap", "method": {"name": "HSE06, without phonons or spin–orbit coupling, but for the values that name the coupling", "program": "dft", "known_error": "In our tests on nine compounds of Pd, Pt or Ir without moments, none an oxide, fluoride or chloride, HSE06 missed the measured gap by 0.3 eV on average, either way."}, "notes": ["HSE06's band edges were sought on its k-mesh, at points where the ground state's bands lie at or near their edges, and where its own levels pointed to a narrower gap. So a place that symmetry doesn't fix is usually taken from those bands, and is only rough.", "The change that spin–orbit coupling makes to the gap is from HSE06 made self-consistent with it.", "Coordinates of k are in the reciprocal axes of the conventional cell."], "values": {"band_gap_eV": 2.58, "gap_type": "indirect", "valence_top_at": "near k = (0, 0.62, 0)", "conduction_bottom_at": "near k = (0.34, 0, 0.48)", "least_direct_gap_eV": 2.78, "least_direct_gap_at": "near k = (0, 0.83, 0)", "band_gap_with_spin_orbit_eV": 2.28, "least_direct_gap_with_spin_orbit_eV": 2.46}, "structure": {"cell": {"a": 3.734, "b": 15.245, "c": 3.753}, "sites": [["Pt", "4b", 0.25, 0.0613, 0], ["H", "4a", 0, 0, 0.2782], ["Br", "4b", 0.25, 0.3359, 0.3563]], "relaxed_in": "r²SCAN+rVV10", "starting_structure": "a calculated one from the Open Quantum Materials Database"}, "ground_state": {"method": "r²SCAN+rVV10", "program": "dft", "energy_above_hull_meV_per_atom": 25, "band_gap_eV": 1.81, "band_gap_with_spin_orbit_eV": 1.48, "magnetic_order": "none"}, "run_times": {"this_property": ["HSE06 single point with band energies, 2 runs (6 atoms): 8 s (60 k-points, bands at 5 k-points) and 19 s (100 k-points, bands at 12 k-points) on 16 vCPUs (Intel Xeon).", "HSE06+SOC single point with band energies (6 atoms, 60 k-points, bands at 5 k-points): 2.1 min on 16 vCPUs (Intel Xeon).", "Together these used 41 vCPU-minutes."]}}